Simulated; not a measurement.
{"formula": "Pd2Si", "space_group": "P-62m", "property": "sound speeds, the Debye temperature, and rough estimates of the thermal conductivity", "method": {"name": "Christoffel's equation for sound, starting from the crystal as relaxed in optB86b-vdW", "program": "VASP 6.6.1", "run_in": "optB86b-vdW", "by_quantity": ["Debye temperature, longitudinal speed of sound, transverse speed of sound: optB86b-vdW, from the elastic constants"], "in_general": "The elastic constants, from strained cells in the ground state's own method, give the speeds and the Debye temperature. Cahill's model gives the conductivity of a glass, and Slack's formula a rough one for the crystal, with no scattering calculated and the anharmonicity guessed from Poisson's ratio. In our test on 51 measured crystals, with r²SCAN's elastic constants, Slack's was typically off by a factor of 2.6, either way. The ground state's own program gives the stresses. Our own scripts fit the elastic constants to them, and apply the published formulas."}, "values": {"longitudinal_sound_speed_of_a_polycrystal_in_km/s": 5.24, "shear_sound_speed_of_a_polycrystal_in_km/s": 2.36, "Debye_mean_of_the_sound_speeds_in_km/s": 2.59, "highest_sound_speed_in_any_direction_in_km/s": 5.63, "lowest_sound_speed_in_any_direction_in_km/s": 1.73, "acoustic_impedance_of_a_polycrystal_in_MRayl": 49.2, "Debye_temperature_from_the_elastic_constants_in_K": 319, "least_lattice_thermal_conductivity_at_300_K_by_Cahill's_model_in_W/(m_K)": 0.85, "lattice_thermal_conductivity_at_300_K_by_Slack's_formula_in_W/(m_K)": null}, "structure": {"cell": {"a": 6.488, "c": 3.505}, "sites": [["Pd", "3f", 0.394, 0, 0], ["Pd", "3g", 0.7352, 0, 0.5], ["Si", "1a", 0, 0, 0], ["Si", "2d", "1/3", "2/3", 0.5]], "relaxed_in": "optB86b-vdW", "starting_structure": "a measured one from the Crystallography Open Database"}, "notes_on_the_results": {"notes": ["Sound, from the elastic constants by VASP's optB86b-vdW: in a polycrystal 5.24 km/s lengthwise and 2.36 in shear, from a bulk modulus of 188 GPa, a shear modulus of 52.4 GPa and a density of 9.39 g/cm³. Its acoustic impedance is 49.2 MRayl.", "The three waves' speeds in km/s are 5.14, 3.26 and 2.01 along a; 4.63, 3.26 and 3.26 along c. Over all directions they range from 1.73 to 5.63.", "Debye temperature: 319 K, from a mean speed of 2.59 km/s, which is over the single crystal's directions and weights the slowest waves most.", "Cahill's model gives 0.85 W/(m K) at 300 K for the conductivity that its lattice would have as a glass, which is roughly the least that it could have.", "In optB86b-vdW it is a metal, whose electrons carry and scatter heat, so Slack's estimate is left out."]}, "run_times": {"this_calculation": ["The learned potential PET-OMat, finite-difference Hessian to precondition DFT's relaxation, 4 runs (9 atoms): 8 to 9 s each on 4 vCPUs (Intel Xeon), summing to 34 s.", "VASP, optB86b-vdW relaxation in a fixed cell for the elastic constants, 4 runs (9 atoms, 1,296 k-points): from 3.7 min (2 steps) to 16 min (4 steps) on 16 vCPUs (AMD EPYC), summing to 40 min.", "Together these used 11 vCPU-hours."]}}